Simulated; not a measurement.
{"formula": "Sr3Al2TiO8", "space_group": "P-3m1", "property": "Bader charges", "method": {"name": "r²SCAN, with Bader's analysis of the density", "program": "our DFT code", "known_error": "In our tests on over 100 crystals, our DFT code's and VASP's mean charges of an element differed by 0.01 e in the median, and by about 0.3 e at most, in perchlorates, where our DFT code's match a calculation with all the electrons."}, "notes": ["Sites are numbered by element in the order of the structure's list, and are given only where an element's atoms differ by 0.05 e or more.", "A Bader charge is not an oxidation state: in a salt it's usually smaller, and in an alloy it also counts how the atoms share the space.", "Our own script averages the atoms' charges, and gives any maximum of the density on a bond between two like atoms of a non-metal or metalloid to those atoms.", "The remaining notes are on the crystal's structure and ground state.", "The gap in r²SCAN is typically 20 to 30% too narrow, by our tests."], "structure": {"cell": {"a": 5.484, "c": 7.001}, "sites": [["Sr", "1a", 0, 0, 0], ["Sr", "2d", "1/3", "2/3", 0.3465], ["Al", "2d", "1/3", "2/3", 0.7816], ["Ti", "1b", 0, 0, 0.5], ["O", "2d", "1/3", "2/3", 0.0226], ["O", "6i", 0.1656, 0.8344, 0.6677]], "relaxed_in": "r²SCAN", "starting_structure": "a calculated one from the Alexandria database"}, "values": {"mean_charges_e": {"Sr": 1.62, "Al": 2.54, "Ti": 2.37, "O": -1.54}, "charges_of_unlike_sites_e": {"Sr1": 1.67, "Sr2": 1.59, "O1": -1.62, "O2": -1.51}, "mean_basin_volumes_Å3": {"Sr": 16.3, "Al": 3.5, "Ti": 6.7, "O": 15.0}}, "ground_state": {"method": "r²SCAN", "program": "our DFT code", "energy_above_hull_meV_per_atom": 82, "magnetic_order": "none"}, "run_times": {"this_property": ["Our DFT code, r²SCAN single point with Bader charges (14 atoms, 288 k-points): 14 s on 4 vCPUs (AMD EPYC)."]}}